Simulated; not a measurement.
{"formula": "La2MgIr4Si3", "space_group": "P-4m2", "property": "Mössbauer parameters", "of": {"nucleus": "193Ir"}, "method": {"name": "r²SCAN", "program": "dft", "known_error": "These runs use's own PAW data, which differ from the ground state's."}, "notes": ["Spin–orbit coupling is left out, which can move the gradients at and beside Ir. In our tests it moved some heavy elements' by next to nothing, and Bi's in Bi₂Se₃ by over half."], "values": {"sites": {"Ir1": {"isomer_shift_mm_per_s": 0.03, "quadrupole_splitting_mm_per_s": 1.49, "Vzz_1e21_V_per_m2": 9.67, "asymmetry": 0, "Vzz_axis": "along c"}, "Ir2": {"isomer_shift_mm_per_s": 0.03, "quadrupole_splitting_mm_per_s": 1.18, "Vzz_1e21_V_per_m2": 7.62, "asymmetry": 0, "Vzz_axis": "along c"}, "Ir3": {"isomer_shift_mm_per_s": 1.47, "quadrupole_splitting_mm_per_s": 5.03, "Vzz_1e21_V_per_m2": 32.5, "asymmetry": 0.15, "Vzz_axis": "at right angles to c"}}, "mean_isomer_shift_mm_per_s": 0.75}, "structure": {"cell": {"a": 4.171, "c": 10.378}, "sites": [["La", "2g", 0, 0.5, 0.2499], ["Mg", "1a", 0, 0, 0], ["Ir", "1c", 0.5, 0.5, 0.5], ["Ir", "1d", 0, 0, 0.5], ["Ir", "2g", 0, 0.5, 0.8556], ["Si", "1b", 0.5, 0.5, 0], ["Si", "2g", 0, 0.5, 0.6214]], "relaxed_in": "r²SCAN", "starting_structure": "a calculated one from the Alexandria database"}, "ground_state": {"method": "r²SCAN", "program": "dft", "energy_above_hull_meV_per_atom": 35, "magnetic_order": "none"}, "notes_on_the_results": {"notes": ["The parameters are for atoms at rest. Velocities are for the γ ray of 73 keV. The splitting has the sign of eQVzz, for the ground level's tabulated quadrupole moment Q of +751 mb (Stone, IAEA, INDC(NDS)-0833, 2021). A site's number counts its element's sites in the structure's order.", "By Löwdin's projections in the DFT code, Ir1's d orbitals hold 8.08 electrons, and dxy + dx²−y² − (dxz + dyz)/2 − dz² is −0.22, with z along the axis of Vzz; Ir2's d orbitals hold 8.07 electrons, and dxy + dx²−y² − (dxz + dyz)/2 − dz² is −0.20, with z along the axis of Vzz; Ir3's d orbitals hold 8.29 electrons, and dxy + dx²−y² − (dxz + dyz)/2 − dz² is −0.18, with z along the axis of Vzz. These counts move charge from anions to cations, so they compare only between sites with like neighbours, and to about 0.03 electron. A positive imbalance makes Vzz more positive, but uneven p orbitals, which aren't counted, often outweigh it.", "The isomer shift is against Ir metal, from the density at the nucleus by a straight line that is fitted to the measured shifts of 7 sites. So few sites make the known error itself unsure, and five of them are complex ions, which we calculated in salts of our own choice."]}, "run_times": {"this_property": ["r²SCAN single point with electric field gradients (10 atoms, 2,250 k-points): 2.9 min on 4 vCPUs (Intel Xeon).", "r²SCAN single point with electric field gradients on a coarser k-mesh as a check (10 atoms, 1,014 k-points): 30 s on 4 vCPUs (Intel Xeon).", "r²SCAN single point (10 atoms, 486 k-points): 34 s on 4 vCPUs (AMD EPYC).", "Together these used 16 vCPU-minutes."]}}